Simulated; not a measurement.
{"formula": "BiI3", "space_group": "P-31m", "property": "point defect", "of": {"defect": "I vacancy"}, "method": {"name": "HSE06 supercell at one k-point, with the atoms held where r²SCAN+rVV10 left them after a search in PBEsol, and corrected for its size", "program": "VASP 6.6.1, with our DFT code for the band gap and the permittivities, and pydefect 0.10.1 for the correction", "known_error": "Seven anion vacancies' levels were 0.5 eV from measured ones on average."}, "notes": ["Charges from +1 to −1 were calculated, in a supercell of 48 atoms whose images lie 13.0 Å apart. There, at one mean-value k-point, away from Γ, VASP relaxed seven defect structures with PBEsol, and then, with r²SCAN+rVV10, the best at each charge that the defect held. A relaxation stops, often at its first step in the second functional, once it is predicted to gain under 4 meV more in the first or 8 meV in the second, and that gain is counted. One that runs out of steps may have up to 50 meV left. The size correction (after Kumagai and Oba) uses a static permittivity of 6.0 to 17.3 by axis.", "In such a compound of Bi, HSE06's gap may be too wide as well as too narrow, and the levels' depths err with it.", "The remaining notes are on the crystal's structure and ground state.", "Without spin–orbit coupling, the gap in r²SCAN+rVV10 of a compound of Pb, Bi or Po can be far wider than the real one, as it is in PbTe and Bi₂Te₃.", "With spin–orbit coupling a gap in r²SCAN+rVV10 is usually too narrow, so it needn't be nearer the real one than the gap without."], "values": {"host_band_gap_eV": 2.88, "stable_charges": [1, -1], "further_charges_may_be_stable": true, "transition_levels": [{"charges": "+1/-1", "above_valence_band_eV": 1.71, "below_conduction_band_eV": 1.17}]}, "structure": {"cell": {"a": 7.532, "c": 7.001}, "sites": [["Bi", "2c", "1/3", "2/3", 0], ["I", "6k", 0.3336, 0, 0.2572]], "relaxed_in": "r²SCAN+rVV10", "starting_structure": "a calculated one from the Materials Project"}, "ground_state": {"method": "r²SCAN+rVV10", "program": "our DFT code", "energy_above_hull_meV_per_atom": 0, "magnetic_order": "none"}, "notes_on_the_results": {"notes": ["VASP then ran HSE06 on three of the defect's structures and on the perfect cell, with the atoms held. Those are the states that were stable in r²SCAN or might become so, and the hybrid hasn't tested any other charge. The valence-band top is the perfect cell's highest level, moved by r²SCAN's step from its k-point to the true top, and the gap of 2.9 eV is HSE06's by our DFT code. These values leave out spin–orbit coupling, which narrows the ground state's gap by 1.29 eV.", "As the Fermi level rises through the gap, the defect's charge goes from +1 to −1. (+1/−1) lies 1.71 eV above the valence-band top and 1.17 eV below the conduction-band bottom. It takes more than one electron at once, but there the charge 0 lies 0.10 eV higher, so near that a negative U isn't shown.", "Counting from the valence-band top, the study from r²SCAN+rVV10's energies, in the same gap, has (+1/−1) at 1.63 eV.", "At a charge of +1, its 2 nearest Bi (at first 3.09 Å away) move about 0.25 Å outwards. At a charge of −1, its 2 nearest Bi (at first 3.09 Å away) move about 0.3 Å inwards."]}, "run_times": {"this_property": ["Our DFT code, r²SCAN single point, 2 runs (8 atoms): 8 s (36 k-points) and 12 s (150 k-points) on 4 vCPUs (AMD EPYC).", "Our DFT code, r²SCAN single point with band energies, 3 runs (8 atoms, 36 k-points): from 8 s (bands at 3 k-points) to 15 s (bands at 38 k-points) on 4 vCPUs (AMD EPYC), summing to 34 s.", "Our DFT code, HSE06 single point (8 atoms, 36 k-points): 43 s on 16 vCPUs (AMD EPYC).", "Our DFT code, r²SCAN single point with band energies (8 atoms, 4×4×4 k-mesh, bands at 4 k-points): 11 s on 4 vCPUs (AMD EPYC).", "Our DFT code, r²SCAN DFPT Γ-point phonons, permittivity and Born charges with their ground state (8 atoms, 4×4×4 k-mesh, further k-points of its own for the field's response): 37 s on 16 vCPUs (AMD EPYC).", "pydefect, finite-size charge corrections, 8 runs: 2 to 4 s each on 4 vCPUs, summing to 20 s.", "Its runs, timed or not, include those on the perfect crystal, and the semilocal search for the defect's structures."]}}